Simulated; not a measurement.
{"film": "amorphous In–Ga–Zn oxide (In:Ga:Zn = 2:1:1)", "defect": "one added H", "method": "Plane-wave PAW DFT in VASP 6.6.1, with the potentials In_d, Ga_d_GW, Zn, O and H, at 450 eV, in a periodic amorphous cell of about 72 metal atoms, made self-consistent at the one k-point (¼, ¼, ¼). Each run begins with a rough one in PBEsol, which in a charged cell gives a BRMIX warning, as it starts from neutral atoms. Every run is a single point at a structure that r²SCAN relaxed in our DFT code, in a cell that a learned potential had quenched. A defect's structure is a minimum from a search about one site. It needn't be the lowest there, nor its charge the stable one. The cell has one defect for about 100 O, and a uniform background cancels any charge. Its O are matched to the perfect film's by the least movement, which also names any vacant site, and a distance from the defect is from the nearest of that site and its H. The O K edge is the absorption of X-rays by one O's 1s electron, in the dipole approximation, as the mean of three polarisations. The cell is made self-consistent, without spin, with a whole 1s electron or half of one taken from that O and from the cell, in the meta-GGA r²SCAN or LAK. With that density held, the empty levels are found at four special k-points. A line's energy is its level, plus the cost in total energy of the whole hole in the same functional, plus one constant for each method, which puts crystalline ZnO's highest peak at 537.6 eV, the median of seven published spectra, which span 1.1 eV. Lines are Gaussians, 1 eV wide at half height, and there are no vibrations or excitations of a second electron. Everything is for 528 to 548 eV. The edge is where the cross-section first reaches 0.25 Mb, the mean energy is weighted by it, and a peak is a maximum that stands out by 3% of the highest. An initial-state shift is the depth of r²SCAN's 1s level with no hole, less the mean in the perfect cell. For that, the levels of the half of the atoms that lie furthest from the defect are aligned with the perfect cell's. The O is the hydroxyl's, or at a vacancy the one within 4 Å whose level the vacancy changes most, up or down. It's compared with the O at the same site of the perfect film. A film's spectrum would be the mean over all its O. The initial-state shifts aren't corrected for the charged defect's periodic images or background. In, Ga and Zn count as bonded to O within 2.65, 2.35 and 2.5 Å, and to H within 2.45, 2.2 and 2.25, and H to O within 1.3.", "film's_making": "The film is modelled by 8 cubic, periodic and stoichiometric cells of 171 atoms, with no surface and no hydrogen of their own. A learned potential cooled each from a melt, at 10 K/ps from 1,900 to 700 K, at no pressure. r²SCAN relaxed the cells to zero pressure, though a cube keeps a shear stress of about 1 GPa, and aged them: it put a vacancy (neutral, and +2) or a proton at each O, or a hydride beside each metal atom, relaxed, undid that and relaxed again, and kept any form that was over 0.04 eV lower with no O–O or metal–metal bond. A wider search can still find lower ones. A sputtered or ALD film isn't made so, and its structure may differ.", "known_errors": "At three sites in r²SCAN with a whole hole, a 3×3×3 mesh in place of the four k-points changed the cross-section by 1% on average, and moved the edge and peaks by at most 0.1 eV, though a faint peak can come or go. No larger cell was tried, and no second code has repeated a spectrum.", "lab_check": "Six measured peaks of crystalline β-Ga₂O₃, In₂O₃ and Mg(OH)₂ were compared with our nearest ones. On the scale that we had fixed beforehand, from the highest peaks of ZnO and MgO, r²SCAN's with a whole hole were 1.0 eV off on average, or 30% of the peaks' spacing, which misses our bar of 15%. That matched different peaks of MgO, so after seeing the spectra we set the scale here on ZnO alone. On it the miss is 0.5 eV (15%) with a whole hole in either functional, which is no fresh test. Half a hole does as well on the oxides, but gives no separate first peak in the hydroxide. The heights weren't checked, and we found no measured spectrum of a film like these or of a defect.", "series": "O K edges: added H atoms in amorphous In–Ga–Zn oxide (In:Ga:Zn = 2:1:1)", "cell": {"name": "cell 8, site 152", "atoms_with_no_defect": "In36 Ga18 Zn18 O99", "side_Å": 12.94, "film's_density_g/cm³": 6.1}, "charge": "+1", "hydrogen_is": "a hydroxyl", "atoms_within_4_Å_of_the_defect_or_described_below,_by_their_numbers_in_this_cell,_xyz_in_Å": "H 171: 0.00 0.00 0.00; O 155: 0.79 0.46 0.36; O 166: -1.62 -0.78 -0.09; Zn 61: -0.47 -2.40 -0.28; O 152: 1.43 -2.06 0.16; In 8: 0.03 1.87 1.69; Ga 50: -2.23 0.33 -1.46; O 160: 1.42 -0.24 -2.31; In 19: 2.62 -0.40 -0.69; O 123: -0.98 1.39 -2.26; In 33: 1.62 -1.14 2.09; O 158: -0.46 -1.75 2.63; Ga 48: 0.80 1.39 -2.81; In 12: -2.32 -0.89 2.13; O 104: -1.43 2.94 0.43; O 107: 0.90 0.56 3.17; O 81: -1.88 1.21 2.54; O 168: -0.51 -2.72 -2.27; Zn 56: -0.67 3.27 -1.44; O 154: 3.42 -0.05 1.38; O 97: 2.08 2.95 0.90; O 75: 1.22 3.00 -2.11; Zn 60: 0.93 -1.63 -3.38; O 164: -3.62 1.38 -0.88", "about_this_form": ["The film doesn't go back once this defect is undone, so its changes include a lasting rearrangement."], "O": "atom 155", "is": "a hydroxyl's O", "neighbours_(and_how_many_O_each_metal_has)": "In at 2.08 Å (6 O), In at 2.29 Å (6 O), In at 2.51 Å (7 O); H at 0.982 Å", "from_the_defect_Å": 0.98, "in_the_perfect_film": "In at 2.04 Å (6 O), Zn at 2.09 Å (5 O), In at 2.23 Å (6 O), In at 2.26 Å (7 O)", "moved_from_there_Å": 0.22, "initial-state_shift_in_r²SCAN_eV": 0.12, "of_which_the_change_from_the_perfect_film_eV": 1.03, "absorption_in_the_perfect_film": {"cross-section_in_Mb_at_every_0.5_eV_from_528_eV": {"r²SCAN, whole hole": "0.00 0.00 0.00 0.01 0.03 0.06 0.15 0.30 0.56 0.82 0.90 0.80 0.60 0.56 0.60 0.57 0.59 0.64 0.69 0.71 0.64 0.61 0.63 0.65 0.66 0.71 0.70 0.62 0.50 0.41 0.37 0.37 0.35 0.34 0.34 0.34 0.37 0.39 0.37 0.34 0.34", "r²SCAN, half a hole": "0.00 0.00 0.01 0.03 0.05 0.10 0.18 0.31 0.57 0.88 1.01 0.84 0.68 0.67 0.63 0.62 0.65 0.74 0.83 0.79 0.71 0.73 0.78 0.74 0.73 0.82 0.90 0.82 0.66 0.55 0.50 0.46 0.43 0.41 0.39 0.41 0.43 0.42 0.40 0.39 0.38", "LAK, whole hole": "0.00 0.00 0.00 0.01 0.03 0.07 0.16 0.31 0.56 0.78 0.85 0.78 0.61 0.56 0.59 0.56 0.58 0.63 0.68 0.68 0.61 0.57 0.60 0.62 0.62 0.66 0.67 0.62 0.51 0.41 0.37 0.35 0.34 0.35 0.35 0.34 0.36 0.38 0.36 0.34 0.34"}, "peaks_in_eV_(and_Mb)": {"r²SCAN, whole hole": "532.9 (0.90), 534.9 (0.60), 537.3 (0.71), 540.7 (0.72), 546.5 (0.39)", "r²SCAN, half a hole": "532.9 (1.01), 537.1 (0.83), 539.0 (0.78), 541.0 (0.90), 546.0 (0.43)", "LAK, whole hole": "533.0 (0.85), 534.9 (0.59), 537.2 (0.69), 540.8 (0.68), 546.5 (0.38)"}, "edge_eV": {"r²SCAN, whole hole": 531.37, "r²SCAN, half a hole": 531.31, "LAK, whole hole": 531.34}, "mean_energy_eV": {"r²SCAN, whole hole": 538.56, "r²SCAN, half a hole": 538.69, "LAK, whole hole": 538.57}}, "absorption_with_the_defect": {"cross-section_in_Mb_at_every_0.5_eV_from_528_eV": {"r²SCAN, whole hole": "0.00 0.00 0.00 0.00 0.00 0.00 0.00 0.01 0.04 0.09 0.19 0.36 0.61 0.75 0.76 0.68 0.68 0.84 0.99 1.15 1.18 1.10 0.97 0.80 0.72 0.68 0.66 0.62 0.60 0.56 0.49 0.46 0.41 0.36 0.35 0.36 0.34 0.32 0.32 0.34 0.36", "r²SCAN, half a hole": "0.00 0.00 0.00 0.00 0.00 0.00 0.01 0.03 0.06 0.11 0.19 0.36 0.58 0.74 0.70 0.55 0.54 0.55 0.60 0.78 1.02 1.21 1.21 1.10 0.99 0.92 0.85 0.82 0.88 0.86 0.75 0.67 0.58 0.50 0.47 0.43 0.38 0.37 0.38 0.40 0.43", "LAK, whole hole": "0.00 0.00 0.00 0.00 0.00 0.00 0.00 0.01 0.03 0.07 0.16 0.31 0.53 0.72 0.78 0.75 0.71 0.86 1.04 1.14 1.14 1.06 0.96 0.79 0.69 0.64 0.63 0.61 0.58 0.55 0.51 0.47 0.43 0.37 0.34 0.35 0.33 0.32 0.33 0.34 0.35"}, "peaks_in_eV_(and_Mb)": {"r²SCAN, whole hole": "534.8 (0.77), 537.8 (1.20)", "r²SCAN, half a hole": "534.6 (0.76), 538.7 (1.23), 542.2 (0.89)", "LAK, whole hole": "535.1 (0.79), 537.7 (1.17)"}, "edge_eV": {"r²SCAN, whole hole": 533.21, "r²SCAN, half a hole": 533.21, "LAK, whole hole": 533.34}, "mean_energy_eV": {"r²SCAN, whole hole": 539.4, "r²SCAN, half a hole": 540.01, "LAK, whole hole": 539.43}}, "change_from_the_perfect_film_eV": {"edge": {"r²SCAN, whole hole": 1.84, "r²SCAN, half a hole": 1.9, "LAK, whole hole": 1.99}, "mean energy": {"r²SCAN, whole hole": 0.84, "r²SCAN, half a hole": 1.32, "LAK, whole hole": 0.86}}, "run_times": ["r²SCAN ground state, with core levels and field gradients, in VASP, 2 runs (171 to 172 atoms): 701 to 1,074 s each on 16 vCPUs (AMD EPYC, Intel Xeon).", "r²SCAN single point with a core hole, and its absorption at that density, in VASP, 2 runs (171 to 172 atoms): 2,144 to 2,371 s each on 16 vCPUs (AMD EPYC).", "r²SCAN single point with half a core hole, and its absorption at that density, in VASP, 2 runs (171 to 172 atoms): 2,872 to 4,468 s each on 16 vCPUs (AMD EPYC, Intel Xeon).", "LAK single point with a core hole, and its absorption at that density, in VASP, 2 runs (171 to 172 atoms): 1,999 to 5,705 s each on 16 vCPUs (AMD EPYC).", "LAK ground state, with core levels and field gradients, in VASP, 2 runs (171 to 172 atoms): 758 to 1,106 s each on 16 vCPUs (AMD EPYC)."]}